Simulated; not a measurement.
{"material": "amorphous Si₃N₄", "defect": "interstitial B", "method": "These results are calculated by density functional theory, in the hybrid HSE06 unless a key names another functional. The film is modelled by 6 periodic cells, with no surface, which were chosen from 32 for a low energy, a wide gap and few dangling bonds. First learned NEP potentials quenched them from the melt at about 20 K/ps and a chosen density, with springs against gas molecules, and the learned PET-MAD-S 1.6 annealed those. r²SCAN then aged each by keeping whichever of over 100 local disturbances lowered it, and r²SCAN+rVV10 relaxed it to zero stress. Plain r²SCAN then relaxed its atoms once more. Each site is a random hollow of a cell. The film only relaxes about the defect, and isn't melted or annealed with it, so an impurity that was there during growth may be bonded otherwise. The search can move the defect by a bond or more, and to another place at each charge. Our plane-wave PAW DFT code relaxed each charge at fixed volume and spin, first in r²SCAN (500 eV) from distorted starts and from the neighbouring charges' structures, and then in HSE06 (450 eV) from the best of those, at Γ. Spin–orbit coupling and zero-point motion are left out. Charged cells have Kumagai and Oba's correction, and vertical levels that of Gake et al., both in our own code, with the film's dielectric constants from perturbation theory in r²SCAN, at Γ in one to three of its cells.", "known_error": "In our tests, mostly on vacancies, H and main-group guests in oxides and nitrides, a site's thermodynamic level in HSE06 moved by 0.05 eV in VASP at the same structures (root mean square), by 0.2 in a cell four times as large, and by 0.2 with 60% more starts, which moved a mean of six sites by 0.1. Most hardly moved, and a few by 1 eV or more. Those starts moved HSE06's vertical levels by 0.4 eV, and formation energies in both HSE06 and r²SCAN by 0.2, apart from two sites in Si₃N₄. Where we compared them, HSE06's gaps of such cells lay from about 1.5 eV under measured ones (SiO₂ and AlN) to about 1 over (Nb₂O₅), so whether a level near an edge is in a real film's gap isn't settled.", "check_against_measurements": "We found no measured level of an identified defect in an amorphous nitride. In HSE06, eleven vertical levels in amorphous oxides were 0.9 eV from measured absorption, photoemission and detrapping energies (root mean square), which misses our bar of 0.6, though an absorption also has the attraction that these leave out. The error in a change was 1.2 eV, against 2.1 for predicting none. HSE06's thermodynamic levels in two silicate glasses failed against redox potentials in melts: under 80% of pairs were in order, and changes were worse than predicting none. A melt compensates each charge and these cells don't, and the errors follow the defect's charge, by about 1 eV for each unit.", "definitions": "A level is the Fermi level at which two relaxed charges are equal in energy, whatever barrier lies between them. A vertical level keeps the atoms of its first charge, and has no attraction between electron and hole. Each method's edges are its own highest filled and lowest empty levels of the same cell with nothing added. They can be tail states, and they and the film's own traps can lie on the miscoordinated atoms that a fast quench leaves. U is the level at which a charge gains an electron less that at which it loses one. It is given only at sites where every carrier is on or beside the defect, and the spin on the B changes in both steps with no bond between anions made or broken, so its mean needn't be the difference of the mean levels. A carrier counts as spread if under about half of it lies in a sphere of 15 atoms' volume. So small a cell can't hold a shallow, hydrogen-like state. A state with no unpaired electron is spin-restricted. Each method has its own state of each charge, which is the lowest that it found, except that one with a spread carrier has to be 0.7 eV lower to count, and one with a carrier trapped elsewhere 0.5 eV. Charges that weren't tried can be lower, as the film itself can trap further carriers. A bond is any contact within 0.45 Å of the covalent radii's sum that no third atom bridges at over 80°. Formation energies have the Fermi level at the method's own valence edge, and exchange atoms with α-rhombohedral B. They leave out what the glass itself gained, where undoing the defect shows a gain. If the B held all the change, its formal valence would be the charge. An atom's spin or share is that in its Voronoi cell.", "charges_tried": ["+3", "+2", "+1"], "site": "1 of 6", "place_angstrom": [8.34, 8.58, 2.18], "the_host_cells_atoms_by_number_of_bonds_in_r2scan": {"N": {"2": 2, "3": 59, "4": 3}, "Si": {"4": 47, "5": 1}}, "structure_before_relaxing_made_from_the_r2scan_host": {"lattice_angstrom": [[10.575, -0.064, 0.261], [-0.064, 10.598, 0.263], [0.263, 0.264, 11.013]], "positions_angstrom": {"N1": [5.86, 10.84, 11.1], "N2": [1.04, 10.21, 10.11], "N3": [1.37, 6.85, 0.72], "N4": [6.43, 2.37, 1.78], "N5": [6.8, 9.66, 8.43], "N6": [8.39, 6.2, 10.45], "N7": [9.11, 1.7, 3.11], "N8": [3.41, 5.21, 10.64], "N9": [2.42, 2.71, 6.55], "N10": [6.67, 8.37, 11.04], "N11": [2.14, 8.82, 8.37], "N12": [4.31, 4.57, 7.54], "N13": [10.57, 7.93, 3.21], "N14": [2.46, 6.14, 8.75], "N15": [5.8, 4.85, 0.33], "N16": [7.61, 4.13, 3.67], "N17": [10.26, 10.36, 1.89], "N18": [6.0, 1.8, 7.98], "N19": [4.03, 0.7, 6.29], "N20": [7.78, 2.88, 6.27], "N21": [1.61, 2.52, 3.01], "N22": [7.38, 2.46, 10.07], "N23": [0.66, 5.0, 5.82], "N24": [8.38, 9.47, 3.97], "N25": [6.26, 0.21, 5.34], "N26": [8.85, 6.24, 7.53], "N27": [10.48, 2.3, 5.57], "N28": [8.78, 1.52, 8.12], "N29": [8.35, 6.68, 4.36], "N30": [3.2, 0.76, 8.81], "N31": [2.04, 1.33, 0.42], "N32": [7.31, 10.53, 1.84], "N33": [10.16, 8.44, 5.83], "N34": [1.06, 0.19, 6.83], "N35": [1.49, 5.61, 3.24], "N36": [4.04, 6.52, 1.69], "N37": [0.43, 5.0, 10.42], "N38": [5.37, 7.15, 4.33], "N39": [10.44, 2.09, 10.45], "N40": [3.53, 3.65, 1.97], "N41": [6.86, 6.54, 2.11], "N42": [10.54, 3.8, 8.13], "N43": [7.3, 8.27, 6.18], "N44": [0.49, 6.99, 7.58], "N45": [6.46, 5.39, 5.93], "N46": [9.54, 5.72, 2.01], "N47": [3.12, 4.54, 4.73], "N48": [3.68, 8.89, 10.78], "N49": [2.29, 3.32, 9.22], "N50": [8.63, 10.54, 10.34], "N51": [7.07, 4.43, 8.45], "N52": [9.64, 9.11, 8.41], "N53": [4.94, 8.86, 2.1], "N54": [4.69, 2.59, 10.42], "N55": [8.99, 0.14, 5.95], "N56": [4.15, 0.78, 2.23], "N57": [5.3, 2.98, 5.49], "N58": [2.66, 7.0, 5.89], "N59": [3.76, 9.32, 4.57], "N60": [6.28, 6.78, 8.38], "N61": [2.3, 9.06, 2.24], "N62": [4.75, 8.52, 6.75], "N63": [8.3, 3.71, 0.99], "N64": [0.56, 10.64, 4.13], "Si65": [5.8, 1.62, 9.67], "Si66": [0.72, 9.53, 2.73], "Si67": [7.63, 9.87, 5.49], "Si68": [2.42, 4.09, 3.21], "Si69": [3.72, 9.75, 2.94], "Si70": [4.95, 8.96, 0.35], "Si71": [2.12, 7.3, 7.59], "Si72": [2.7, 9.78, 9.67], "Si73": [0.77, 0.85, 11.01], "Si74": [4.17, 4.9, 0.93], "Si75": [7.39, 2.81, 8.03], "Si76": [10.58, 10.13, 5.98], "Si77": [6.89, 6.89, 5.23], "Si78": [8.92, 1.62, 9.87], "Si79": [9.34, 8.07, 4.35], "Si80": [0.84, 3.38, 6.35], "Si81": [9.26, 5.02, 0.46], "Si82": [5.87, 5.29, 7.54], "Si83": [10.4, 5.42, 7.49], "Si84": [5.35, 7.23, 2.63], "Si85": [7.79, 5.95, 8.82], "Si86": [7.97, 2.89, 2.5], "Si87": [0.63, 3.56, 9.45], "Si88": [6.81, 3.87, 5.22], "Si89": [6.26, 8.34, 7.6], "Si90": [1.91, 5.74, 4.95], "Si91": [9.7, 7.76, 7.34], "Si92": [5.56, 1.5, 6.33], "Si93": [8.32, 10.19, 8.65], "Si94": [6.71, 3.36, 0.37], "Si95": [8.81, 0.06, 2.5], "Si96": [3.34, 4.7, 8.97], "Si97": [7.46, 9.94, 11.36], "Si98": [8.1, 5.7, 3.0], "Si99": [3.16, 2.06, 9.98], "Si100": [0.45, 6.52, 2.19], "Si101": [6.74, 6.39, 0.4], "Si102": [1.89, 6.0, 10.43], "Si103": [9.05, 1.78, 6.37], "Si104": [2.88, 2.01, 1.82], "Si105": [3.81, 3.69, 6.05], "Si106": [0.2, 1.76, 3.68], "Si107": [4.66, 10.0, 5.84], "Si108": [2.61, 1.06, 7.12], "Si109": [0.65, 9.73, 8.48], "Si110": [2.79, 7.73, 1.17], "Si111": [4.08, 7.78, 5.33], "Si112": [5.81, 0.81, 1.54], "B113": [8.34, 8.58, 2.18]}}, "gap_in_hse06_ev": 4.44, "gap_in_r2scan_ev": 3.48, "levels": [{"charges": "+3/+2", "above_valence_edge_in_hse06_ev": 1.17, "below_conduction_edge_in_hse06_ev": 3.26, "above_valence_edge_in_r2scan_ev": 0.43}, {"charges": "+2/+1", "above_valence_edge_in_hse06_ev": 0.53, "below_conduction_edge_in_hse06_ev": 3.91, "above_valence_edge_in_r2scan_ev": -0.32}, {"charges": "+3/+1", "above_valence_edge_in_hse06_ev": 0.85, "below_conduction_edge_in_hse06_ev": 3.58, "above_valence_edge_in_r2scan_ev": 0.06}], "vertical_levels": [{"from_charge": "+3", "to_charge": "+2", "above_valence_edge_in_hse06_ev": 3.12, "below_conduction_edge_in_hse06_ev": 1.32}, {"from_charge": "+2", "to_charge": "+3", "above_valence_edge_in_hse06_ev": -0.54, "below_conduction_edge_in_hse06_ev": 4.98, "notes_on_hse06": ["Here it lies within the valence band."]}, {"from_charge": "+2", "to_charge": "+1", "above_valence_edge_in_hse06_ev": 3.02, "below_conduction_edge_in_hse06_ev": 1.42}], "u_by_charge_in_hse06_ev": {"+2": -0.64}, "states_in_hse06": [{"charge": "+3", "unpaired_electrons": 0, "lowest_of_the_charges_tried_at_fermi_levels": "below 0.85 eV", "formation_energy_in_r2scan_ev": -0.54, "correction_included_in_hse06_ev": 1.97, "bonds_of_the_added_B": "N at 1.39, N at 1.59, N at 1.63 Å", "unpaired_electrons_tried_in_either_method": [0, 2], "starts": {"HSE06": 1, "r²SCAN": 12}, "largest_force_ev_per_angstrom": 0.033, "relaxed_positions_of_atoms_that_moved_over_0.15_angstrom": {"N4": [6.45, 2.23, 1.63], "N17": [10.41, 10.38, 1.89], "N24": [7.98, 9.42, 3.88], "N32": [7.61, 10.01, 1.72], "N33": [10.03, 8.47, 5.74], "N53": [5.36, 8.96, 2.35], "N54": [4.77, 2.32, 10.64], "N56": [3.96, 0.82, 2.2], "N61": [2.41, 8.98, 2.36], "Si65": [5.88, 1.48, 9.59], "Si95": [8.97, 0.03, 2.41], "Si97": [7.52, 9.85, 11.12], "Si104": [2.66, 2.06, 1.84], "Si112": [5.18, 1.27, 1.08], "B113": [6.89, 9.38, 2.72]}}, {"charge": "+2", "unpaired_electrons": 1, "carriers": "on or beside the defect", "formation_energy_in_r2scan_ev": -0.11, "correction_included_in_hse06_ev": 0.88, "bonds_of_the_added_B": "N at 1.40, N at 1.48 Å", "atoms_with_most_spin": [{"atom": "B113", "spin": 0.66}], "unpaired_electrons_tried_in_either_method": [1], "starts": {"HSE06": 1, "r²SCAN": 19}, "largest_force_ev_per_angstrom": 0.012, "relaxed_positions_of_atoms_that_moved_over_0.15_angstrom": {"N4": [6.46, 2.21, 1.64], "N17": [10.42, 10.4, 1.89], "N32": [7.66, 9.91, 1.87], "N54": [4.77, 2.3, 10.64], "N56": [3.93, 0.83, 2.2], "Si65": [5.89, 1.47, 9.61], "Si95": [9.02, 0.07, 2.47], "Si104": [2.67, 2.05, 1.85], "Si112": [5.18, 1.25, 1.11], "B113": [7.35, 9.1, 2.96]}}, {"charge": "+1", "unpaired_electrons": 0, "carriers": "on or beside the defect", "lowest_of_the_charges_tried_at_fermi_levels": "above 0.85 eV", "formation_energy_in_r2scan_ev": -0.43, "correction_included_in_hse06_ev": 0.29, "bonds_of_the_added_B": "N at 1.40, N at 1.44, Si at 1.95 Å", "unpaired_electrons_tried_in_either_method": [0, 2], "starts": {"HSE06": 1, "r²SCAN": 25}, "largest_force_ev_per_angstrom": 0.048, "relaxed_positions_of_atoms_that_moved_over_0.15_angstrom": {"N1": [5.93, 10.7, 10.79], "N4": [6.44, 2.5, 1.94], "N5": [6.61, 9.45, 8.6], "N21": [1.45, 2.67, 2.96], "N32": [7.47, 10.18, 1.88], "N36": [4.15, 6.67, 1.64], "N48": [3.85, 8.87, 10.5], "N53": [5.24, 9.07, 2.48], "N56": [3.81, 0.97, 2.5], "N61": [2.44, 9.11, 2.1], "Si70": [5.27, 8.94, -0.89], "Si89": [6.22, 8.21, 7.53], "Si104": [2.66, 2.13, 1.79], "Si110": [2.96, 7.81, 0.98], "Si112": [5.45, 1.28, 2.41], "B113": [6.18, 10.11, 2.52]}}]}